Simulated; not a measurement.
{"material": "amorphous Zr₇₂Si₂₈ oxide", "nominal_atomic_percent": {"O": 66.67, "Si": 9.33, "Zr": 24.0}, "how_its_cells_were_made": "The learned potential PET-MAD-S 1.6 cooled 6 melts of about 100 atoms (starting temperature 3600 to 4200 K) at 80 to 93 K/ps, with its pressure corrected to DFT's, to 45% of their starting temperature, and then to 300 K in a few ps. VASP, in r²SCAN+rVV10 without spin, then relaxed each glass's atoms and volume at 0 K. Springs kept the hot anions from pairing. So fast a quench leaves more disorder than a real glass has, and the composition may really crystallise or unmix.", "cell": "Number 3 of 6. One cell's values scatter about the glass's.", "atoms_in_the_cell": {"O": 66, "Si": 9, "Zr": 24}, "structure": {"method": "A learned potential's quench, last relaxed in r²SCAN+rVV10 by our DFT code.", "cubic_cell_side_angstrom": 10.915, "positions_angstrom": {"O": [[9.57, 2.08, 0.99], [5.12, 2.5, 8.72], [9.28, 0.11, 2.6], [4.82, 0.35, 2.95], [8.03, 5.62, 5.1], [1.68, 3.83, 8.58], [5.6, 8.52, 8.81], [9.92, 6.44, 3.68], [6.69, 9.24, 3.15], [9.34, 5.86, 0.91], [0.03, 7.64, 5.92], [4.23, 5.07, 7.24], [1.03, 9.79, 2.59], [4.58, 0.95, 10.84], [7.27, 6.55, 2.33], [2.49, 5.9, 0.98], [6.17, 6.33, 7.96], [8.2, 2.91, 4.63], [9.47, 10.25, 10.88], [3.35, 8.07, 10.15], [2.17, 0.77, 4.18], [6.0, 7.15, 4.55], [5.86, 8.52, 0.95], [0.48, 4.2, 0.43], [2.72, 3.52, 5.34], [0.14, 7.43, 8.36], [9.07, 9.42, 8.07], [1.07, 7.32, 2.57], [6.74, 10.27, 10.31], [6.83, 3.91, 7.03], [8.47, 7.86, 10.31], [6.81, 0.32, 6.98], [5.07, 4.63, 4.6], [6.91, 0.81, 1.64], [1.1, 9.89, 10.89], [4.9, 9.97, 4.99], [9.04, 4.01, 2.6], [3.5, 8.05, 2.8], [3.36, 9.91, 1.24], [2.65, 1.52, 9.12], [3.74, 2.82, 3.2], [8.81, 6.59, 7.46], [5.09, 2.15, 5.46], [10.85, 2.45, 4.91], [4.47, 10.8, 8.59], [5.11, 5.66, 1.44], [0.02, 5.18, 6.51], [6.59, 3.2, 2.13], [7.05, 4.54, 10.33], [7.19, 0.58, 4.41], [10.63, 10.71, 5.74], [0.28, 1.96, 9.98], [3.71, 8.57, 7.06], [9.09, 8.36, 1.94], [0.08, 7.62, 0.17], [9.1, 8.96, 4.67], [1.03, 1.89, 1.66], [4.28, 5.43, 9.88], [7.07, 8.71, 6.58], [3.96, 3.48, 0.64], [1.08, 9.91, 8.18], [9.04, 1.42, 6.66], [2.29, 6.64, 7.5], [0.69, 1.8, 7.33], [0.69, 4.38, 3.43], [1.91, 8.97, 4.89]], "Si": [[5.99, 10.53, 3.87], [4.24, 3.27, 4.7], [4.21, 1.32, 9.29], [3.84, 5.09, 0.54], [9.43, 7.44, 0.63], [1.3, 2.27, 8.75], [10.6, 1.37, 6.14], [0.07, 2.69, 0.51], [10.38, 6.62, 7.11]], "Zr": [[5.03, 2.02, 1.64], [1.66, 8.58, 6.9], [4.1, 7.02, 8.49], [7.46, 4.86, 1.34], [1.65, 2.52, 3.62], [7.03, 2.12, 6.08], [10.82, 0.04, 1.29], [7.66, 9.91, 1.05], [8.63, 10.22, 6.29], [0.35, 5.58, 1.88], [9.65, 4.44, 4.49], [4.82, 9.67, 10.55], [5.82, 4.34, 8.81], [5.31, 7.37, 2.54], [10.69, 9.17, 9.48], [2.12, 8.29, 0.97], [3.05, 10.05, 3.43], [8.29, 1.89, 2.72], [5.36, 9.78, 7.03], [6.15, 5.63, 5.92], [0.13, 8.45, 3.96], [7.62, 7.9, 8.44], [8.04, 7.41, 3.97], [2.17, 4.74, 6.95]]}}, "density": {"method": "The volume that VASP's r²SCAN+rVV10 gave after the learned potential's quench.", "known_error": "It was 4% from the measured density (root mean square) in 45 oxide glasses and dense films.", "g_per_cm3": 4.47}, "thermal_conductivity": {"method": "Calculated by the harmonic theory of Allen and Feldman, in r²SCAN+rVV10 without spin, by our plane-wave PAW DFT code. That relaxed the cell's atoms again at its volume, to 0.003 eV/Å, and found its force constants by perturbation theory, at 500 eV and Γ. They were interpolated to 4×4×4 wavevectors, with the long-ranged forces of the Born charges. A mode's diffusivity sums its couplings to the others by the heat flux, and we gave that sum's delta function a Gaussian's standard deviation of 1.2 meV, which is four spacings of the lower half of the modes. The modes have Bose–Einstein statistics, and the structure is frozen at every temperature. Anharmonicity, the long free paths of sound waves, any electrons' heat and a film's interfaces are left out.", "known_error": "It usually reads low, and it failed its check on films. For about 55 bulk oxide glasses at room temperature, it gave a median 0.8 of the measured value, and 0.65 to 1.1 for eight in ten. About a quarter of those were measured as diffusivities, which we multiplied by our own heat capacities. For 19 oxide and nitride films the median was 0.8 too, but that range was 0.5 to 1.6, and it predicted the changes between one laboratory's films no better than assuming none. In–Zn and In–Ga–Zn oxides read 0.45 to 0.75, and no oxide of Hf or Zr could be checked. Other temperatures are nearly unchecked, and the cold values can be much lower still, as Si₃N₄'s was at 100 K.", "at_300_k_w_per_m_k": 0.873, "along_x_y_and_z_at_300_k_w_per_m_k": [0.889, 0.843, 0.887], "by_temperature_w_per_m_k": {"100 K": 0.433, "150 K": 0.604, "200 K": 0.725, "250 K": 0.811, "300 K": 0.873, "400 K": 0.951, "500 K": 0.996, "600 K": 1.02}}, "dielectric_response": {"method": "Perturbation theory in r²SCAN+rVV10 by our DFT code, on a shifted 2×2×2 mesh, with the ions' part from the harmonic modes at Γ. One soft mode can dominate that part in a cell.", "known_error": "These weren't themselves checked against measurements. In 356 oxide cells both constants were a median 2% above those of a method in VASP, whose static constant erred by about 25% against measured oxides. That one was 1.6 to 1.8 times too high for five of nine films with much La or Zr, and only 0.4 to 0.6 of the four highest measured constants, those of Nb₂O₅, SrTa₂O₆, LaLuO₃ and a bismuth borate.", "electronic_dielectric_constant": 3.86, "static_dielectric_constant": 15.5, "mean_born_charges_e": {"O": -2.29, "Si": 3.55, "Zr": 4.96}}, "run_times": ["r²SCAN+rVV10 relaxation, perturbation theory with a field and Allen–Feldman sums in our DFT code (99 atoms): 513 s on 16 vCPUs (AMD EPYC)."]}